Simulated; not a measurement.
{"formula": "Rb3Bi5Cu2S10", "space_group": "Pnnm", "property": "band gap", "method": {"name": "HSE06, without phonons or spin–orbit coupling, but for the values that name the coupling", "program": "dft", "known_error": "In our tests on 56 compounds of Tl, Pb or Bi, HSE06 without spin–orbit coupling missed the measured gap by 0.5 eV on average, and was usually too wide."}, "notes": ["The change that spin–orbit coupling makes to the gap is from HSE06 made self-consistent with it.", "In our tests on 16 gaps under 4 eV, HSE06 with the coupling was 0.2 eV narrower than measured on average, and it can be 1 eV narrower in an ionic crystal.", "Coordinates of k are in the reciprocal axes of the conventional cell.", "The remaining notes are on the crystal's structure and ground state.", "The ground state's band edges weren't searched for again with spin–orbit coupling, so its gap with that may be too wide. The ground state's two gaps alone don't show whether spin–orbit coupling has inverted the bands."], "values": {"band_gap_eV": 1.53, "gap_type": "direct", "valence_top_at": "zone-boundary point k = (0.5, 0, 0)", "conduction_bottom_at": "zone-boundary point k = (0.5, 0, 0)", "least_direct_gap_eV": 1.53, "band_gap_with_spin_orbit_eV": 1.08, "least_direct_gap_with_spin_orbit_eV": 1.08}, "structure": {"cell": {"a": 14.574, "b": 17.741, "c": 4.037}, "sites": [["Rb", "2a", 0, 0, 0], ["Rb", "4g", 0.4753, 0.2495, 0], ["Bi", "2c", 0, 0.5, 0], ["Bi", "4g", 0.2637, 0.6061, 0], ["Bi", "4g", 0.2837, 0.9062, 0], ["Cu", "4g", 0.2172, 0.2572, 0], ["S", "4g", 0.095, 0.3615, 0], ["S", "4g", 0.1251, 0.1503, 0], ["S", "4g", 0.2031, 0.7711, 0], ["S", "4g", 0.3313, 0.4664, 0], ["S", "4g", 0.3805, 0.0567, 0]], "relaxed_in": "r²SCAN+rVV10", "starting_structure": "a measured one from the Crystallography Open Database"}, "ground_state": {"method": "r²SCAN+rVV10", "program": "dft", "energy_above_hull_meV_per_atom": 1, "band_gap_eV": 0.78, "band_gap_with_spin_orbit_eV": 0.36, "magnetic_order": "none"}, "notes_on_the_results": {"notes": ["The valence bands are as high at Γ, to within 0.01 eV."]}, "run_times": {"this_property": ["HSE06 single point with band energies, 2 runs (40 atoms): 40 s (10 k-points, bands at 2 k-points) and 51 s (6 k-points, bands at 3 k-points) on 32 vCPUs.", "HSE06+SOC single point with band energies (40 atoms, 10 k-points, bands at 1 k-point): 4.3 min on 32 vCPUs (AMD EPYC).", "Together these used 3.1 vCPU-hours."]}}